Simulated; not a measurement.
{"formula": "Y8NiAg2", "space_group": "Cm", "property": "plasma frequency and Fermi velocity", "method": {"name": "r²SCAN", "program": "The DFT code and BoltzTraP2 26.3.1", "known_error": "In our tests on 28 metals, its plasma frequencies missed the measured ones by 13% in the median and were mostly too high, most of all in the magnets Fe and FeSn, at 1.7 and 2.6 times the measured."}, "notes": ["BoltzTraP2 interpolated the bands from 1528 irreducible k-points. The sums over the Fermi surface are at 300 K, without spin–orbit coupling. The plasma frequency is Drude's, unscreened. All electrons are taken to have one mean free path λ, which isn't calculated. Correlations that make electrons heavier are left out.", "These are the figures of the magnetic order that is given, and can change much with that order."], "caution": "The crystal's structure or ground state is in some doubt; see the notes after the results.", "values": {"plasma_frequency_eV": 1.74, "rms_fermi_velocity_1e5_m_per_s": 1.93, "resistivity_times_mean_free_path_1e-16_ohm_m2": 34.2, "lowest_plasma_frequency_eV": 1.38, "highest_plasma_frequency_eV": 2.14, "resistivity_times_mean_free_path_along_best_axis_1e-16_ohm_m2": 24.7, "resistivity_times_mean_free_path_along_worst_axis_1e-16_ohm_m2": 49.0, "spin_polarisation_of_current_percent": -5}, "structure": {"cell": {"a": 7.367, "b": 16.248, "c": 6.041, "beta": 121.69}, "sites": [["Y", "2a", 0, 0, 0], ["Y", "2a", 0.4642, 0, 0.6644], ["Y", "4b", 0.0075, 0.1153, 0.5177], ["Y", "4b", 0.2356, 0.3025, 0.8559], ["Y", "4b", 0.4673, 0.1129, 0.1786], ["Ni", "2a", 0.7434, 0, 0.1706], ["Ag", "4b", 0.241, 0.2225, 0.3558]], "relaxed_in": "r²SCAN", "starting_structure": "a calculated one from the Alexandria database"}, "ground_state": {"method": "r²SCAN", "program": "dft", "energy_above_hull_meV_per_atom": 92, "magnetic_order": "ferromagnetic", "kind_of_order_is_decided_in_this_method": false}, "notes_on_the_results": {"notes": ["The plasma frequency is 2.14 eV at 10° from a, 1.63 at 10° from the normal to the ab plane and 1.38 along b, with a root mean square of 1.74.", "The resistivity times λ is 24.7 × 10⁻¹⁶ Ω m² at 11° from a, 37.2 at 11° from the normal to the ab plane and 49.0 along b, with a harmonic mean of 34.2.", "The mean plasma frequency is 1.20 eV for the majority spin and 1.27 eV for the minority spin, which add in squares. In these sums the two spins have 0.42 and 0.45 states per eV and atom, with root-mean-square velocities of 1.91 and 1.95 × 10⁵ m/s. With one relaxation time, the current's spin polarisation is 5%, in favour of the minority spin.", "The remaining notes are on the crystal's structure and ground state.", "The magnetic order is undecided, since the lowest states are too close to rank with confidence. DFT often gives a metal weak moments that the real one lacks, so this one's may not be real."]}, "run_times": {"this_property": ["r²SCAN single point with band energies, 9 runs (11 atoms, 325 k-points, spin-polarised): from 2.9 min (bands at 86 k-points) to 7.8 min (bands at 509 k-points) on 16 vCPUs (Intel Xeon), summing to 48 min.", "BoltzTraP2, band interpolation and Boltzmann transport, 4 runs (11 atoms): from 4 s (17 bands, 86 irreducible k-points) to 18 s (19 bands, 1,528 irreducible k-points) on 4 vCPUs, summing to 32 s.", "Together these used 13 vCPU-hours."]}}